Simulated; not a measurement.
{"formula": "Na2BaNpF8", "space_group": "I-4m2", "property": "effective masses", "method": {"name": "r²SCAN without spin–orbit coupling or phonons, as the bare bands' conductivity masses, averaged over each edge's carriers at 300 K", "program": "The DFT code and BoltzTraP2 26.3.1"}, "notes": ["A carrier's mass is the harmonic mean over directions.", "The distance to the next band is the least at one k-point, among the states within 0.1 eV of the edge.", "A density-of-states mass is that of one band with both spins which would hold as many carriers.", "The moments are held in their order, which a real crystal may have lost at 300 K. Another order, even of nearly the same energy, can halve or double a heavy mass.", "Values are capped at 50 mₑ. A heavier mass is only rough, and the interpolation's noise can make it far too light.", "In reality an actinide's 5f bands are much changed by spin–orbit coupling and by correlation, which are left out, so the figures for any edge that is made of them are only a rough guide.", "Coordinates of k are in the reciprocal axes of the conventional cell.", "The remaining notes are on the crystal's structure and ground state.", "A partly filled 5f shell has several states in r²SCAN, and a calculation can end in one that is up to 0.1 eV per atom above the lowest, with another gap and another ranking of the magnetic orders.", "The ground state's moments on neptunium are the spins alone, without the orbital moments that spin–orbit coupling brings. The real moments on neptunium, and their order, may be quite different, or they may vanish.", "r²SCAN puts the filled 5f levels of neptunium too high and the empty ones too low, so the real gap may be much wider than r²SCAN's, as it was by 1.5 to 2 eV in our tests of three dioxides.", "With spin–orbit coupling a gap in r²SCAN is usually too narrow, so it needn't be nearer the real one than the gap without.", "r²SCAN can choose the wrong magnetic order, or give one to a crystal that really has none."], "caution": "Some of these results are doubtful; see the notes after them.", "structure": {"cell": {"a": 5.657, "c": 11.598}, "sites": [["Na", "2a", 0, 0, 0], ["Na", "2c", 0, 0.5, 0.25], ["Ba", "2b", 0, 0, 0.5], ["Np", "2d", 0, 0.5, 0.75], ["F", "16j", 0.2268, 0.2598, 0.863]], "relaxed_in": "r²SCAN", "starting_structure": "a calculated one from the Alexandria database"}, "values": {"electron_mass_mₑ": "over 50", "electron_masses_by_direction_mₑ": {"in the ab plane": 48, "along c": "over 50"}, "electron_density_of_states_mass_mₑ": 30, "effective_density_of_conduction_states_at_300_K_per_cm3": 4.2e+21, "conduction_bottom_at": "zone-boundary point k = (0.5, 0, 0.5)", "distance_to_the_next_conduction_band_of_its_spin_eV": 0.0, "distance_to_the_conduction_bottom_of_the_other_spin_eV": 0.99, "hole_mass_mₑ": "over 50", "hole_masses_by_direction_mₑ": {"in the ab plane": "over 50", "along c": "over 50"}, "hole_density_of_states_mass_mₑ": 39, "effective_density_of_valence_states_at_300_K_per_cm3": 6e+21, "valence_top_at": "zone-boundary point k = (0.5, 0.5, 0.5)", "distance_to_the_next_valence_band_of_its_spin_eV": 0.0, "distance_to_the_valence_top_of_the_other_spin_eV": 2.58}, "ground_state": {"method": "r²SCAN", "program": "dft", "energy_above_hull_meV_per_atom": 25, "magnetic_order": "ferromagnetic", "kind_of_order_is_decided_in_this_method": false}, "notes_on_the_results": {"notes": ["Electrons, whose edge lies at the zone-boundary point k = (0.5, 0, 0.5): 48.5 mₑ in the ab plane and over 1600 along c, with a harmonic mean of 72. Their density-of-states mass, that of one band with both spins which would hold as many carriers as all their valleys do, is 30.2 mₑ. At the edge's own wavevector, the next band of its spin lies 0.04 eV higher. Among the states within 0.1 eV of the edge, that vertical distance falls to zero. The other spin's edge lies about 0.99 eV higher.", "Holes, whose edge lies at the zone-boundary point k = (0.5, 0.5, 0.5): 120 mₑ in the ab plane and 360 along c, with a harmonic mean of 160. Their density-of-states mass, that of one band with both spins which would hold as many carriers as all their valleys do, is 38.6 mₑ. At the edge's own wavevector, the next band of its spin lies 0.02 eV lower. Among the states within 0.1 eV of the edge, that vertical distance falls to zero. The other spin's edge lies about 2.58 eV lower.", "HSE06 puts the valence top at zone-boundary point k = (0.5, 0.5, 0), so the holes' masses may differ from these.", "The gap of these bands, 1.77 eV, is well under HSE06's, 4.13, so their edges may be other states than the real ones, or have other shapes.", "The remaining notes are on the crystal's structure and ground state.", "The magnetic order is undecided, since the lowest states are too close to rank with confidence."], "on_the_method": {"known_error": "We have no test on magnets or on bands as narrow as its electrons' and holes', whose masses depend strongly on the functional, and whose real carriers often hop as small polarons."}}, "run_times": {"this_property": ["r²SCAN single point with band energies, 4 runs (12 atoms, 256 k-points, spin-polarised): from 21 s (bands at 38 k-points) to 95 s (bands at 320 k-points) on 16 vCPUs, summing to 3.5 min.", "r²SCAN single point with band energies (12 atoms, 256 k-points, bands at 2 k-points, spin-polarised): 92 s on 4 vCPUs (Intel Xeon).", "BoltzTraP2, band interpolation and Boltzmann transport (12 atoms, 6 bands, 38 irreducible k-points): 8 s on 4 vCPUs (AMD EPYC).", "Together these used 63 vCPU-minutes."]}}